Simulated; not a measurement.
{"kind": "the pinning of a ferroelectric domain wall by a point defect", "material": "ZnO", "phase": "wurtzite (P6₃mc), whose non-polar parent has flat hexagonal layers. That phase is assumed, and needn't be the stable one, nor switch in practice", "condition": "on its own relaxed lattice", "wall": "180° wall on (11-20), the armchair inversion boundary", "defect": "Mg in place of Zn, neutral", "site": "at (0.333, 0.667, 0) of the non-polar parent's cell", "method": "Plane-wave PAW DFT at 0 K, with no applied field and no zero-point energy, in our DFT code, whose builds are named with the runs below. The main method is r²SCAN+rVV10, on whose forces the structures were relaxed. The periodic cell has 240 sites and two walls, and is 24 Å long. Its vectors are held at the clean cell's, midway through a step. The defect repeats every 10.4 Å along the wall, one to 116 Å², and every energy is for that area. One wall was put at 6 places, 1.6 Å apart. At each, the defect began on its own site, wherever the switching had carried that, and its diffusion wasn't searched. Deep in a domain the defect lies 7.3 Å or more from either wall. Each time DFT relaxed it, the learned potential PET-MAD then relaxed 11 shaken copies, and DFT tried the lowest other forms that it found, and those from the wall's other places, if any. A wall's stated distance leaves out any slide or lean of under a fifth of a step. At its lowest place, the host's moves and any empty site count from a clean cell whose wall lies only about there, which can shift them by 0.1 Å or more. A climbing elastic band joins each place to the next. It began on the clean wall's path, and on another too where PET-MAD found a lower one from other orders of the moving rows. The wall was held flat, so that all the rows of atoms in one plane reverse together, and PET-MAD proposed the band's steps. A wall that moves row by row meets lower barriers. The values in r²SCAN, PBEsol, LDA and HSE06 are single points on the main method's structures, stretched to each one's own lattice, which tend to agree better than separate relaxations would. Our DFT code's energies are on a shifted 2×2×1 k-mesh, at a cutoff of 540 eV (510 in HSE06). Its search for lower electronic states was on for each of those points, which were closed shells, without spin.", "numerical_checks": "For 55 cases in AlN, GaN and ZnO, a cell of 1.5 or 2 times the area, with longer columns, changed 54 bindings by 0.012 eV on average (7% of their mean size, and 0.15 eV at most, though some under 0.04 eV rose by half or more), and one by 0.22 eV, or 46% (GaN's N vacancy with a charge of +3, which took another form in the wider cell). But the barrier through the defect, less the clean wall's, fell in 46 of the 47 that have one, on average by about 100% of its mean size, and in nine enough to change its sign. For three defects in PbTiO₃, at 2.25 times the area, those two changes were 27% and 87%. For six at HfO₂'s Pbca wall, at twice the area, they were 7% and 104%, and for a charged vacancy the second changed sign. At another of HfO₂'s (010) walls three bindings fell by 8 to 38%, most for a charged vacancy that had held the wall partway through a step. So barriers, and such bindings, hold only for the cell that is named. Other walls of fluorites, and the niobates, hadn't been compared so. In 16 cases VASP's bindings on the same structures differed by 4% on average. Three times as many shaken copies changed none of 15 defects in AlN, HfO₂ and PbTiO₃ by over 1 meV, but shakes can miss a lower form altogether. Only fluorites can have had such starts, and the method says if they did. ", "series": ["The 180° wall on (11-20), the armchair inversion boundary, in ZnO, on its own relaxed lattice, with a defect at (0.333, 0.667, 0) of the non-polar parent's cell, in a supercell of 240 sites, changing the defect"], "lab_check": "No measured barrier or binding energy was found, nor any directly measured wall energy, so those are unchecked. The main method met five of six marks on walls' structure and gap, which were set beforehand. At GaN's (10-10) wall one domain's Ga layers lie 7.5 pm along c from the other's N layers, against a measured 8 ± 1 (7% less), and the wall expands by 4.7 pm, against 0 ± 4, which is the miss (1.7% of the planes' spacing; Labat et al., doi:10.1021/acsnano.5b03857). That plane is lower than (11-20), as is seen. The gap there is unchanged within 0.4%, where luminescence suggests a fall of 0.55% (arXiv:1607.04036). That met its mark only barely, so small changes of a gap shouldn't be trusted. In GaN with 31% Sc, the steps between facing columns are 2% larger for the metals, and 15% smaller for N, than those imaged in a film that its authors modelled at that share (arXiv:2312.08645).", "frame": "The wall lies in the xy plane, with the domain A above it and B below, and a step moves it upwards, so that B grows. From the non-polar parent, A's cations are shifted against its anions towards +x, and B's towards −x, and at a 90° wall both towards +z as well. A row is a line of atoms along x.", "meanings": "The binding energy is how far the lowest of the wall's places lies below the defect deep in the domain that it prefers. It's about zero or negative for a defect that repels the wall. The highest climb is the largest rise from any place to a later one as the wall passes, where steps beyond those calculated are taken to have the clean barrier.", "binding_energy_eV": {"r²SCAN+rVV10": 0.014, "r²SCAN": 0.012, "PBEsol": 0.009, "LDA": 0.013, "HSE06": 0.01}, "energy_deep_in_B_less_that_deep_in_A_eV": {"r²SCAN+rVV10": 0.0, "r²SCAN": 0.0, "PBEsol": 0.0, "LDA": 0.0, "HSE06": 0.0}, "clean_wall's_barrier_eV": {"r²SCAN+rVV10": 0.975, "r²SCAN": 0.966, "PBEsol": 0.956, "LDA": 1.039, "HSE06": 0.965}, "barrier_of_the_step_through_the_defect_upwards_and_downwards_eV": {"r²SCAN+rVV10": [0.985, 0.985], "r²SCAN": [0.976, 0.975], "PBEsol": [0.96, 0.96], "LDA": [1.041, 1.041], "HSE06": [0.975, 0.974]}, "highest_climb_to_pass_the_defect_upwards_and_downwards_eV": {"r²SCAN+rVV10": [0.989, 0.989], "r²SCAN": [0.98, 0.98], "PBEsol": [0.966, 0.966], "LDA": [1.052, 1.052], "HSE06": [0.978, 0.978]}, "agreement": "Every method puts the defect's binding energy to the wall within 0.02 of zero. Every method puts the barrier of the step through the defect, as the mean of its two directions, less the clean wall's within 0.02 of zero. Every method puts the highest climb to pass the defect, in the harder direction, less the clean wall's barrier within 0.02 of zero.", "as_the_wall_passes": {"states": ["defect deep in A", "wall 4.0 Å below the defect", "top of band 1", "wall 2.4 Å below the defect", "top of band 2", "wall 0.8 Å below the defect", "top of band 3", "wall 0.8 Å above the defect", "top of band 4", "wall 2.4 Å above the defect", "top of band 5", "wall 4.0 Å above the defect", "defect deep in B"], "energies_eV": {"r²SCAN+rVV10": [0.0, -0.001, 0.967, -0.014, 0.967, -0.01, 0.975, -0.01, 0.952, -0.014, 0.964, -0.002, 0.0], "r²SCAN": [0.0, -0.001, 0.959, -0.012, 0.959, -0.008, 0.967, -0.008, 0.946, -0.013, 0.956, -0.001, 0.0], "PBEsol": [0.0, -0.001, 0.951, -0.01, 0.951, -0.008, 0.953, -0.007, 0.941, -0.01, 0.948, -0.002, 0.0], "LDA": [0.0, -0.001, 1.034, -0.01, 1.032, -0.013, 1.028, -0.013, 1.023, -0.009, 1.031, -0.001, 0.0], "HSE06": [0.0, -0.001, 0.959, -0.011, 0.959, -0.007, 0.968, -0.007, 0.95, -0.01, 0.957, -0.001, 0.0]}}, "in_r²SCAN+rVV10": {"clean_wall_energy_mJ_per_m2": 213, "single_domain": {"lattice_Å": {"a": 3.226, "c": 5.195}, "change_of_polarisation_as_the_wall_passes_by_Berry_phases_µC_per_cm2": 170.3}, "deep_in_A": {"Mg in place of Zn": {"distances_to_the_nearest_counter_ions_Å": [1.95, 1.96, 1.96, 1.96, 3.2], "Bader_charge": 1.74}, "furthest_move_of_a_host_atom": "O, by 0.02 Å"}, "deep_in_B": {"Mg in place of Zn": {"distances_to_the_nearest_counter_ions_Å": [1.96, 1.96, 1.96, 1.96, 3.2], "Bader_charge": 1.74}, "furthest_move_of_a_host_atom": "O, by 0.02 Å"}, "at_the_lowest_of_the_wall's_places": {"Mg in place of Zn": {"distances_to_the_nearest_counter_ions_Å": [1.94, 1.95, 1.96, 1.96, 3.2], "Bader_charge": 1.74}, "furthest_move_of_a_host_atom": "O, by 0.02 Å"}}, "from_the_last_filled_level_to_the_first_empty_one_on_the_k-mesh_deep_in_A_deep_in_B_and_at_the_lowest_place_eV": {"r²SCAN+rVV10": [1.94, 1.94, 1.94], "HSE06": [3.18, 3.18, 3.18], "with_the_walls_and_no_defect": {"r²SCAN+rVV10": 1.92, "HSE06": 3.17}}, "structure_in_r²SCAN+rVV10": {"about": "The atoms within 3.9 Å of the defect at the lowest of the wall's places, in Å from it.", "atoms": ["Mg 0.000 0.000 0.000", "O -0.598 -0.934 -1.593", "O -0.611 1.854 0.009", "O -0.608 -0.930 1.613", "O 1.962 -0.004 0.009", "Zn 2.575 -0.950 -1.579", "Zn -2.582 1.865 0.003", "Zn -2.578 -0.943 1.631", "O -3.198 -0.003 0.011", "Zn 2.611 1.847 0.003", "Zn -0.034 -2.780 -1.594", "Zn 2.615 -0.934 1.615", "Zn -2.627 -0.958 -1.593", "Zn -0.031 2.813 -1.584", "Zn 0.011 2.797 1.618", "Zn 0.011 -2.793 1.628", "Zn 0.010 -0.010 3.234", "Zn -0.639 0.006 -3.315", "O -0.615 -3.726 0.010", "O -0.611 1.857 3.231", "O 1.999 2.788 -1.594", "O 1.984 2.786 1.618", "O -0.071 1.856 -3.303", "O 1.999 -2.796 -1.597", "O 1.985 -0.007 3.231", "O 1.984 -2.797 1.620"]}, "run_times": ["r²SCAN+rVV10 relaxation of the unit cell in our DFT code, with starts or steps proposed by the learned potential PET-MAD, and its Berry phases (4 atoms): 22 s on 8 vCPUs (AMD EPYC).", "r²SCAN+rVV10 relaxations and elastic bands of a clean wall in our DFT code, with starts or steps proposed by the learned potential PET-MAD (60 atoms): 844 s on 8 vCPUs (AMD EPYC).", "r²SCAN+rVV10 single points in our DFT code, with a search for lower electronic states (60 atoms): 84 s on 8 vCPUs (AMD EPYC).", "r²SCAN+rVV10 relaxations and elastic bands of the clean wall in the defect's cell, in our DFT code, with starts or steps proposed by the learned potential PET-MAD (240 atoms): 7,492 s on 32 vCPUs (AMD EPYC 9755).", "r²SCAN+rVV10 relaxations of the defect with the wall at one place, in our DFT code, with starts or steps proposed by the learned potential PET-MAD, 8 runs (240 atoms): 192 to 987 s each on 16 vCPUs (AMD EPYC, Intel Xeon).", "r²SCAN+rVV10 relaxations in our DFT code, where the defect's forms at the wall's places differed, from each other's: 5 s on 16 vCPUs (AMD EPYC).", "r²SCAN+rVV10 elastic bands of one step of the wall, in our DFT code, with starts or steps proposed by the learned potential PET-MAD, 5 runs (240 atoms): 1,295 to 4,666 s each on 16 vCPUs (AMD EPYC, Intel Xeon).", "r²SCAN+rVV10 single points in our DFT code, with a search for lower electronic states, 2 runs (240 atoms): 507 to 1,841 s each on 16 vCPUs (AMD EPYC, Intel Xeon).", "r²SCAN relaxation of the unit cell in our DFT code, with starts or steps proposed by the learned potential PET-MAD, and its Berry phases (4 atoms): 23 s on 8 vCPUs (AMD EPYC).", "r²SCAN single points in our DFT code, with a search for lower electronic states, 2 runs (240 atoms): 753 to 765 s each on 16 vCPUs (AMD EPYC, Intel Xeon).", "PBEsol relaxation of the unit cell in our DFT code, with starts or steps proposed by the learned potential PET-MAD, and its Berry phases (4 atoms): 19 s on 8 vCPUs (AMD EPYC).", "PBEsol single points in our DFT code, with a search for lower electronic states, 2 runs (240 atoms): 450 to 1,006 s each on 16 vCPUs (Intel Xeon).", "LDA relaxation of the unit cell in our DFT code, with starts or steps proposed by the learned potential PET-MAD, and its Berry phases (4 atoms): 22 s on 8 vCPUs (AMD EPYC).", "LDA single points in our DFT code, with a search for lower electronic states, 2 runs (240 atoms): 348 to 1,266 s each on 16 vCPUs (AMD EPYC, Intel Xeon).", "HSE06 relaxation of the unit cell in our DFT code, with starts or steps proposed by the learned potential PET-MAD (4 atoms): 25 s on 8 vCPUs (AMD EPYC).", "HSE06 single points in our DFT code, with a search for lower electronic states, 2 runs (240 atoms): 8,762 to 16,200 s each on 32 vCPUs (Intel Xeon)."]}